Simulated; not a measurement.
{"formula": "Sc2CoIn", "space_group": "P4/mmm", "property": "surface energy and work function", "of": {"face": "(0 0 1)", "terminations": ["In, with Sc at 2.06 Å beneath it as cut", "Sc, with Co at 1.50 Å beneath it as cut"]}, "method": {"name": "r²SCAN on a slab", "program": "dft", "known_error": "In our r²SCAN tests on four faces of Fe and Ni, work functions were 0.25 to 1.0 eV too low, and Fe's mean surface energy matched measurement; other magnets' are untested."}, "notes": ["The slab was started in the crystal's magnetic order, and no other was tried at the face.", "The surface stress is rough: in our test on one face of a metal, it went from 0.8 to 1.9 N/m with the mesh and the thickness.", "The moments are sizes, for each element's outermost atoms, however deep those lie. Each is within a sphere whose radius is about 0.4 of its atom's shortest bond, so a change in that bond at the face changes the value by that alone.", "The cut breaks 37.3 Sc–In (3.10 Å) bonds per nm², for the two new faces together.", "The slab's two sides differ, so its energy and stress are their means, and any pair of numbers is in the order of the terminations.", "The slab is bare and stoichiometric. A learned potential (PET-OMat) chose its cut and starting positions, from which r²SCAN relaxed it, with its middle held. A reconstruction may have been missed, and no other thickness was tried.", "The remaining notes are on the crystal's structure and ground state.", "r²SCAN can give a metal moments that are too large, or that the real one lacks, and can choose the wrong order."], "caution": "The crystal's structure or ground state is in some doubt; see the notes after the results.", "structure": {"cell": {"a": 3.276, "c": 7.121}, "sites": [["Sc", "2g", 0, 0, 0.2111], ["Co", "1c", 0.5, 0.5, 0], ["In", "1d", 0.5, 0.5, 0.5]], "relaxed_in": "r²SCAN", "starting_structure": "a calculated one from the Open Quantum Materials Database", "slab": {"atoms": 8, "thickness_A": 14.2, "surface_cell": {"a": 3.28, "b": 3.28, "gamma": 90.0}}}, "values": {"mean_surface_energy_J_per_m2": 1.36, "work_function_eV": [3.97, 3.35], "mean_tensile_surface_stress_averaged_over_directions_N_per_m": 1.8, "outer_atoms_move_out_from_slab_middle_A": [{"In": -0.03}, {"Sc": -0.05}], "moment_within_spheres_of_topmost_atoms_μB": [{"Co": 1.52}, {"Co": 1.5}], "their_moment_within_spheres_in_the_crystal_μB": [{"Co": 1.58}, {"Co": 1.58}]}, "ground_state": {"method": "r²SCAN", "program": "dft", "energy_above_hull_meV_per_atom": 0, "magnetic_order": "ferromagnetic", "kind_of_order_is_decided_in_this_method": false}, "notes_on_the_results": {"notes": ["The remaining notes are on the crystal's structure and ground state.", "The magnetic order is undecided, since the lowest states are too close to rank with confidence."]}, "run_times": {"this_property": ["The learned potential PET-OMat, first guess at the structure, which DFT may not use (4 atoms): 11 s on 4 vCPUs (Intel Xeon).", "The learned potential PET-OMat, screening and relaxations of candidate slabs, 3 runs (at most 96 atoms): from 22 s (1 face) to 1.8 min (14 faces) on 16 vCPUs (Intel Xeon), summing to 2.5 min.", "r²SCAN relaxation in a fixed cell, 3 runs (spin-polarised, cell with vacuum): from 13 s (8 atoms, 121 k-points, 3 steps) to 54 s (20 atoms, 44 k-points, 5 steps) on 16 vCPUs (AMD EPYC), summing to 1.9 min.", "r²SCAN single point, 4 runs (spin-polarised): from 30 s (4 atoms, 2,890 k-points) to 55 s (4 atoms, 2,754 k-points) on 4 vCPUs (AMD EPYC), summing to 3.0 min.", "r²SCAN single point, 2 runs (spin-polarised, cell with vacuum): 85 s (16 atoms, 136 k-points) and 1.8 min (20 atoms, 102 k-points) on 16 vCPUs (AMD EPYC).", "Together these used 2.2 vCPU-hours.", "These runs were for 3 cuts of its faces together."]}}